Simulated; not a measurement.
{"material": "amorphous SiO₂/largely crystalline HfO₂ with an oxide layer of 75% Ho and 25% Ti", "family": "dipole layers between amorphous silica and largely crystalline hafnia", "design": {"dopant": "Ti", "codopant": "Ho", "share": 75}, "added_cations_1e14_per_cm2": {"Ho": 5.44, "Ti": 1.81}, "method": "Learned potentials made this structure. NEP89 quenched the two films, and PET-MAD relaxed them, and then, with every mass set to 25 u, melted the middle of the stack at 5000 K, held it at 3200 K for 4.5 ps, cooled it to 1400 K in 9 ps and then to 100 K, and relaxed it. r²SCAN in our DFT code at 500 eV (PAW, Γ point, dipole correction) then relaxed it for up to 12 steps, towards 0.12 eV/Å. Atoms tagged 0 stayed where the potentials put them, and those tagged 2 moved as one body. The undoped stacks' and crystalline oxides' values were calculated beforehand in our DFT code, with the same PAW files. A threshold shift is the vacuum step of a blank, which is the same stack with a layer of HfO₂, less this stack's. The learned potential is poor for open 4f shells, so it melted Y in place of Ho, and only the DFT relaxation tells the two apart. There Ho is trivalent, with its 4f electrons held in the core, so their levels are left out of the gap.", "check_against_measurements": "This method missed its check: for six elements, differences between mean shifts were 0.32 V off, where 0.25 was allowed and predicting no change gives 0.44. That supports a large change's direction, and not its size. The other quantities are unchecked. No measured shift was compared for Ho. Measured with Ti alone, in other stacks: about +0.25 V for 1 nm of its oxide (Maeng et al., Applied Physics Letters 96, 082905, 2010).", "limits": "There is no silicon channel, gate metal or fixed charge, and the layer was put at the interface by hand. The potentials have no explicit long-range electrostatics. PET-MAD's energies favour large dipoles more than r²SCAN's do, so it probably exaggerates differences between layers. The slab's free faces can set its gap. The melt's height is fixed by an assumed volume for each oxide, which the added thickness mostly repeats.", "note": "This is one small glass. Its step scatters from glass to glass by 0.6 to 1.2 V, depending on the layer, so only the mean of many is a prediction. A state's shares are as our DFT code divides it among the atoms, and another division would give other shares.", "caution": "Some of these results are doubtful; see the notes after them.", "zero_of_the_shifts": "The blank only adds HfO₂ to HfO₂, which should shift nothing, yet its vacuum step lies 0.26 ± 0.05 V from that of the stack with no layer, for an unknown cause. So the zero of these shifts is unsure by about that much, and those from the blank were mostly more negative than the measured ones. This layer's mean shift is negative from the blank and positive from the stack with no layer, so the calculation doesn't show which way it moves a threshold.", "threshold_shift_of_all_cells_V": {"mean": -0.199, "standard_error": 0.074, "cells": 127, "mean_from_the_stack_with_no_layer": 0.061}, "r2SCAN": {"vacuum_step_hafnia_less_silica_eV": -1.179, "slab_gap_eV": 3.349, "highest_filled_state_shares": {"O": 0.92, "Si": 0.02, "Hf": 0.04, "Ho": 0.02, "Ti": 0.0}, "lowest_empty_state_shares": {"O": 0.25, "Si": 0.0, "Hf": 0.03, "Ho": 0.02, "Ti": 0.69}, "threshold_shift_V": 0.632, "largest_force_left_eV_per_angstrom": 0.647, "dopants": {"Ho": {"effective_coordination_number": 4.98, "oxygen_bond_angstrom": 2.223, "share_of_its_oxygens_on_Si": 0.48, "share_of_its_oxygens_on_Hf": 0.52}, "Ti": {"effective_coordination_number": 3.9, "oxygen_bond_angstrom": 1.832, "share_of_its_oxygens_on_Si": 0.62, "share_of_its_oxygens_on_Hf": 0.38}}, "Si_O_Si_bridges": 40, "oxygens_on_one_Si": 16, "O_O_bonds": 0}, "structure_from_the_learned_potentials": {"cell_angstrom": [10.5, 10.5, 29.0], "elements": "O O Si Si O O O O O Si O O O Si Si Si O O Si O Si O O Si O Si O Si O O O O O O O Si Si O Si O Si Si Si O O O Si Si O Si O O O O Si O O Si O O O O O O Si O O O O O Si O Hf O O O O Hf Hf Hf O O O O O Hf O Hf O Hf O O O O Hf Hf O O Hf O O O Hf Hf Hf O O O O Hf O O Hf O O Hf Hf O O O O O O O O Hf O Hf O O O O Hf O O O Hf Hf O Hf O O Hf O O O Ho O Ti O Ho O O O Ho O Ti O O O O Ho Ho O Ho", "tags": "010111000101001111101011001110110110000000100001010000011011101101010011221212221111212121112222121211121222112221121122122111121112122122211212111111111111111111111", "positions_angstrom": [[4.548, 9.423, 6.176], [9.922, 3.592, 9.168], [1.286, 8.733, 8.785], [0.654, 2.619, 9.603], [5.262, 0.451, 12.533], [2.033, 10.279, 12.7], [8.358, 1.677, 8.347], [8.595, 7.397, 7.64], [8.01, 4.345, 7.452], [4.496, 5.657, 10.033], [7.079, 8.586, 5.687], [0.258, 1.843, 10.97], [4.397, 6.359, 8.563], [4.321, 5.8, 7.067], [5.368, 9.413, 12.013], [2.326, 9.172, 11.642], [8.951, 8.913, 9.69], [8.701, 8.67, 12.297], [8.137, 9.408, 10.988], [0.946, 1.65, 8.329], [9.347, 7.468, 9.049], [2.76, 8.645, 8.098], [6.284, 1.481, 9.745], [4.379, 1.837, 12.37], [8.089, 6.135, 5.46], [7.242, 4.876, 6.107], [8.5, 2.749, 12.167], [3.545, 2.794, 9.65], [3.94, 8.91, 11.413], [6.336, 0.711, 5.205], [3.228, 5.986, 10.973], [4.556, 4.057, 9.789], [6.229, 2.314, 7.244], [5.951, 8.554, 13.254], [5.625, 2.936, 12.242], [0.662, 1.818, 6.718], [0.393, 9.435, 6.111], [3.767, 2.085, 8.178], [6.037, 2.273, 5.646], [2.039, 2.406, 6.142], [8.977, 3.139, 7.916], [6.831, 1.205, 8.245], [9.525, 1.517, 11.968], [0.237, 0.528, 5.812], [6.647, 10.227, 7.624], [4.456, 2.57, 5.506], [3.451, 2.866, 6.761], [9.646, 2.284, 16.268], [1.895, 8.942, 5.669], [2.565, 6.286, 12.444], [9.952, 2.892, 6.633], [6.951, 3.549, 5.135], [3.434, 4.455, 7.043], [9.718, 8.455, 5.517], [8.378, 7.651, 6.053], [3.712, 1.762, 10.869], [2.039, 3.418, 9.793], [3.227, 8.516, 6.524], [7.044, 10.003, 15.894], [9.303, 0.685, 16.129], [0.407, 2.828, 15.436], [3.613, 6.975, 6.196], [7.855, 5.88, 12.424], [5.877, 6.164, 10.823], [6.135, 9.835, 6.126], [8.67, 6.37, 10.036], [0.512, 7.299, 8.962], [6.524, 9.272, 10.843], [0.296, 9.447, 7.724], [5.799, 5.492, 6.501], [7.479, 5.629, 10.87], [1.54, 9.41, 10.223], [1.498, 0.056, 22.335], [5.333, 8.811, 21.856], [6.246, 7.037, 20.129], [0.129, 0.06, 23.808], [1.104, 5.132, 18.135], [9.335, 1.806, 23.436], [1.497, 7.057, 22.334], [9.335, 8.805, 23.438], [1.658, 10.239, 15.946], [9.804, 5.562, 14.797], [4.214, 1.236, 17.968], [6.662, 8.768, 18.269], [5.378, 7.06, 23.814], [7.717, 7.05, 18.479], [8.19, 0.056, 23.864], [5.269, 5.066, 19.784], [2.61, 1.806, 22.052], [10.438, 5.33, 19.742], [6.626, 5.217, 18.287], [6.578, 3.439, 20.158], [0.13, 7.059, 23.809], [8.189, 3.557, 23.863], [4.082, 8.805, 23.439], [6.746, 7.057, 22.34], [1.439, 7.14, 16.142], [0.082, 5.312, 21.851], [10.293, 8.938, 19.693], [7.858, 1.807, 22.052], [1.217, 0.056, 20.224], [9.104, 7.077, 19.873], [7.875, 3.518, 18.461], [1.497, 3.557, 22.335], [5.288, 8.969, 19.778], [8.189, 7.056, 23.865], [5.378, 0.058, 23.813], [7.858, 5.308, 22.051], [4.118, 3.334, 19.701], [5.304, 1.65, 19.603], [7.86, 8.806, 22.052], [5.378, 3.558, 23.815], [4.082, 5.306, 23.44], [2.926, 4.012, 16.489], [1.245, 3.64, 20.217], [4.082, 1.805, 23.441], [2.742, 0.049, 18.571], [1.182, 7.06, 20.148], [0.083, 8.811, 21.852], [5.332, 5.311, 21.857], [3.741, 6.221, 13.539], [0.129, 3.558, 23.807], [2.937, 3.557, 23.863], [3.97, 0.088, 20.177], [1.64, 1.823, 18.402], [0.072, 1.848, 19.687], [9.192, 3.696, 19.939], [6.747, 0.056, 22.341], [6.527, 0.026, 20.21], [8.947, 5.504, 17.636], [1.296, 5.445, 13.019], [2.938, 0.056, 23.863], [0.383, 8.809, 16.267], [0.082, 1.811, 21.85], [2.611, 8.807, 22.048], [9.162, 8.579, 17.693], [9.334, 5.306, 23.437], [6.746, 3.557, 22.34], [5.331, 1.812, 21.857], [2.594, 3.687, 18.352], [9.313, 0.182, 19.33], [2.936, 7.056, 23.862], [7.803, 10.375, 17.593], [2.61, 5.307, 22.05], [9.962, 0.895, 13.371], [1.158, 9.011, 18.237], [5.902, 6.465, 13.508], [7.333, 4.136, 10.278], [6.984, 2.568, 11.102], [7.015, 6.072, 15.358], [2.341, 7.077, 18.178], [3.8, 8.7, 18.467], [3.705, 5.6, 18.796], [9.734, 8.462, 14.672], [9.919, 6.934, 13.052], [8.41, 0.512, 11.238], [8.445, 5.166, 15.839], [3.35, 2.184, 13.515], [1.724, 7.719, 12.217], [6.981, 1.721, 18.198], [9.69, 2.518, 17.891], [1.619, 1.117, 14.29], [1.493, 4.978, 15.282], [8.296, 3.294, 16.076], [8.284, 9.992, 14.206]]}, "structure_after_r2SCAN": {"cell_angstrom": [10.5, 10.5, 29.0], "elements": "O O Si Si O O O O O Si O O O Si Si Si O O Si O Si O O Si O Si O Si O O O O O O O Si Si O Si O Si Si Si O O O Si Si O Si O O O O Si O O Si O O O O O O Si O O O O O Si O Hf O O O O Hf Hf Hf O O O O O Hf O Hf O Hf O O O O Hf Hf O O Hf O O O Hf Hf Hf O O O O Hf O O Hf O O Hf Hf O O O O O O O O Hf O Hf O O O O Hf O O O Hf Hf O Hf O O Hf O O O Ho O Ti O Ho O O O Ho O Ti O O O O Ho Ho O Ho", "tags": "010111000101001111101011001110110110000000100001010000011011101101010011221212221111212121112222121211121222112221121122122111121112122122211212111111111111111111111", "positions_angstrom": [[4.548, 9.423, 6.176], [9.936, 3.596, 9.162], [1.286, 8.733, 8.785], [0.663, 2.615, 9.595], [5.3, 0.339, 12.423], [2.152, 10.143, 12.741], [8.358, 1.677, 8.347], [8.595, 7.397, 7.64], [8.01, 4.345, 7.452], [4.531, 5.629, 10.011], [7.079, 8.586, 5.687], [0.265, 1.776, 10.917], [4.397, 6.359, 8.563], [4.321, 5.8, 7.067], [5.409, 9.312, 11.889], [2.371, 9.064, 11.633], [8.978, 8.938, 9.579], [8.749, 8.444, 12.102], [8.155, 9.316, 10.896], [0.946, 1.65, 8.329], [9.355, 7.45, 9.042], [2.76, 8.645, 8.098], [6.317, 1.454, 9.757], [4.441, 1.736, 12.324], [8.089, 6.135, 5.46], [7.242, 4.876, 6.107], [8.582, 2.641, 12.207], [3.557, 2.789, 9.649], [3.97, 8.802, 11.331], [6.336, 0.711, 5.205], [3.264, 5.919, 10.95], [4.596, 4.03, 9.763], [6.229, 2.314, 7.244], [6.047, 8.455, 13.101], [5.69, 2.837, 12.246], [0.662, 1.818, 6.718], [0.393, 9.435, 6.111], [3.767, 2.085, 8.178], [6.037, 2.273, 5.646], [2.039, 2.406, 6.142], [8.977, 3.139, 7.916], [6.831, 1.205, 8.245], [9.596, 1.405, 11.967], [0.237, 0.528, 5.812], [6.647, 10.227, 7.624], [4.456, 2.57, 5.506], [3.451, 2.866, 6.761], [9.563, 1.863, 15.932], [1.895, 8.942, 5.669], [2.667, 6.208, 12.44], [9.952, 2.892, 6.633], [6.951, 3.549, 5.135], [3.434, 4.455, 7.043], [9.718, 8.455, 5.517], [8.378, 7.651, 6.053], [3.738, 1.74, 10.844], [2.05, 3.41, 9.804], [3.227, 8.516, 6.524], [7.074, 9.615, 15.534], [9.362, 0.239, 15.825], [0.328, 2.519, 15.202], [3.613, 6.975, 6.196], [7.805, 5.782, 12.459], [5.918, 6.144, 10.747], [6.135, 9.835, 6.126], [8.694, 6.374, 10.085], [0.512, 7.299, 8.962], [6.549, 9.205, 10.708], [0.296, 9.447, 7.724], [5.799, 5.492, 6.501], [7.474, 5.593, 10.878], [1.544, 9.365, 10.247], [1.43, -0.458, 21.9], [5.264, 8.296, 21.421], [6.185, 6.534, 19.658], [0.061, -0.454, 23.373], [1.134, 4.599, 17.628], [9.266, 1.292, 23.0], [1.429, 6.542, 21.899], [9.266, 8.29, 23.003], [1.842, 9.89, 15.916], [9.769, 5.235, 14.549], [3.992, 1.009, 17.575], [6.613, 8.278, 17.829], [5.31, 6.545, 23.379], [7.641, 6.549, 17.932], [8.121, -0.458, 23.429], [5.224, 4.589, 19.344], [2.541, 1.292, 21.616], [10.403, 4.794, 19.257], [6.609, 4.687, 17.862], [6.505, 2.946, 19.755], [0.062, 6.545, 23.374], [8.121, 3.043, 23.427], [4.014, 8.291, 23.004], [6.678, 6.542, 21.905], [1.442, 6.769, 15.833], [0.014, 4.798, 21.416], [10.192, 8.406, 19.306], [7.789, 1.292, 21.617], [1.165, -0.429, 19.8], [9.042, 6.57, 19.372], [7.798, 3.005, 18.119], [1.429, 3.042, 21.9], [5.228, 8.475, 19.334], [8.121, 6.541, 23.43], [5.31, -0.456, 23.378], [7.79, 4.793, 21.616], [4.056, 2.88, 19.388], [5.206, 1.181, 19.194], [7.792, 8.292, 21.617], [5.31, 3.044, 23.379], [4.013, 4.792, 23.005], [2.848, 3.309, 16.016], [1.199, 3.134, 19.761], [4.014, 1.291, 23.006], [2.63, -0.414, 18.059], [1.142, 6.489, 19.728], [0.015, 8.297, 21.417], [5.263, 4.797, 21.422], [3.899, 6.22, 13.47], [0.061, 3.044, 23.372], [2.869, 3.043, 23.427], [3.938, -0.4, 19.655], [1.478, 1.316, 17.954], [-0.008, 1.342, 19.297], [9.125, 3.197, 19.597], [6.679, -0.459, 21.906], [6.47, -0.476, 19.765], [9.022, 4.907, 17.332], [1.431, 5.301, 12.978], [2.869, -0.458, 23.428], [0.441, 8.455, 15.993], [0.014, 1.297, 21.414], [2.543, 8.293, 21.613], [9.15, 8.129, 17.267], [9.266, 4.792, 23.002], [6.678, 3.043, 21.905], [5.263, 1.298, 21.421], [2.617, 3.066, 17.91], [9.243, -0.332, 18.958], [2.868, 6.542, 23.426], [7.761, 9.9, 17.271], [2.541, 4.793, 21.615], [10.114, 0.7, 13.294], [1.116, 8.463, 17.938], [6.005, 6.469, 13.686], [7.401, 4.086, 10.315], [7.054, 2.5, 11.123], [7.195, 6.091, 15.578], [2.333, 6.572, 17.842], [3.757, 8.214, 18.0], [3.737, 5.052, 18.215], [9.804, 8.171, 14.389], [9.979, 6.683, 12.865], [8.422, 0.39, 11.319], [8.449, 4.737, 15.573], [3.432, 2.033, 13.496], [1.771, 7.61, 12.202], [6.869, 1.23, 17.802], [9.57, 2.037, 17.551], [1.805, 0.957, 14.347], [1.397, 4.579, 15.148], [8.205, 2.842, 15.699], [8.409, 9.754, 13.938]]}, "notes_on_the_results": {"known_limit": "Where our DFT code holds a lanthanide's 4f shell in the core, it uses pslibrary's PAW files with an added f projector. That projector was set by agreement with VASP, so a repeat in VASP isn't wholly independent. "}, "run_times": ["melt and quench of 2 cells with the learned potential PET-MAD, 64 runs (165 atoms): 2,099 to 6,058 s each on 4 vCPUs (AMD EPYC, Intel Xeon).", "r²SCAN relaxation in our DFT code, 128 runs (165 atoms): 140 to 911 s each on 16 vCPUs (AMD EPYC, Intel Xeon).", "HSE06 single point in our DFT code, 4 runs (165 atoms): 481 to 736 s each on 16 vCPUs (AMD EPYC)."]}